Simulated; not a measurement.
{"material": "amorphous Ge₅₀Si₂₀S₃₀", "nominal_atomic_percent": {"Ge": 50.0, "S": 30.0, "Si": 20.0}, "how_its_cells_were_made": "A learned potential (a NEP) cooled 6 melts of about 100 atoms (starting temperature 1200 K) at 0.7 K/ps, under 0.3 GPa, and another, PET-MAD, annealed them. VASP, in r²SCAN+rVV10 without spin, then relaxed each glass's atoms and volume at 0 K. The melts were cooled under a load, which was chosen to bring six trial glasses near their measured densities. So fast a quench leaves more disorder than a real glass has, and the composition may really crystallise or unmix.", "cell": "Number 6 of 6. One cell's values scatter about the glass's.", "atoms_in_the_cell": {"Ge": 50, "S": 30, "Si": 20}, "structure": {"method": "A learned potential's quench, last relaxed in r²SCAN+rVV10 by our DFT code.", "cubic_cell_side_angstrom": 13.098, "positions_angstrom": {"Ge": [[3.69, 12.0, 9.76], [10.73, 0.27, 6.07], [9.65, 12.21, 11.83], [0.53, 0.21, 12.35], [6.12, 11.83, 10.07], [6.96, 6.06, 10.75], [4.96, 1.92, 7.35], [1.41, 8.12, 5.3], [7.42, 2.01, 4.52], [0.43, 8.8, 9.71], [1.84, 4.49, 0.7], [3.29, 4.81, 2.62], [7.2, 12.76, 12.08], [6.65, 2.1, 11.97], [10.93, 10.19, 12.36], [4.65, 2.67, 2.04], [5.36, 0.98, 3.65], [4.07, 7.2, 2.5], [4.33, 8.44, 8.39], [3.4, 1.27, 0.53], [6.68, 0.37, 8.3], [1.12, 2.15, 0.76], [8.14, 9.81, 7.48], [5.03, 7.88, 0.38], [4.2, 2.2, 11.56], [3.56, 10.61, 7.7], [1.95, 12.25, 4.84], [6.49, 9.55, 9.22], [7.72, 8.42, 10.94], [11.59, 7.27, 9.22], [2.45, 11.14, 2.58], [10.6, 9.25, 7.76], [2.68, 7.67, 10.01], [5.45, 5.7, 12.6], [6.99, 3.72, 6.45], [10.18, 8.21, 11.09], [3.43, 4.49, 11.9], [2.1, 5.26, 9.89], [7.04, 9.21, 0.1], [2.68, 10.93, 11.77], [3.96, 0.5, 5.54], [3.55, 1.32, 9.32], [12.98, 10.34, 7.84], [3.6, 4.04, 5.06], [2.1, 8.66, 2.86], [3.75, 11.95, 0.62], [0.31, 9.97, 11.91], [5.26, 7.08, 4.7], [1.24, 8.32, 0.46], [7.3, 11.92, 6.58]], "S": [[10.48, 2.54, 11.72], [8.35, 1.94, 8.62], [13.04, 5.6, 11.07], [12.87, 5.02, 5.46], [9.79, 6.82, 0.12], [8.29, 2.39, 2.42], [9.47, 5.53, 5.12], [10.76, 2.41, 5.42], [10.78, 0.65, 1.7], [8.47, 11.75, 3.23], [0.92, 2.27, 6.85], [12.46, 12.4, 4.66], [11.13, 4.19, 2.26], [8.85, 4.85, 10.62], [0.78, 1.9, 3.04], [5.79, 4.82, 4.64], [5.19, 10.38, 4.07], [7.5, 7.87, 6.35], [6.96, 5.19, 1.1], [5.93, 4.63, 9.23], [10.68, 9.85, 1.49], [0.13, 12.58, 8.88], [8.08, 8.06, 3.15], [0.4, 11.81, 1.49], [0.39, 2.34, 10.51], [3.0, 5.29, 6.94], [11.85, 7.22, 3.06], [10.79, 8.86, 5.46], [9.92, 11.9, 9.52], [11.27, 4.02, 8.49]], "Si": [[12.19, 3.38, 6.65], [11.2, 0.25, 8.61], [11.24, 0.68, 12.66], [11.54, 6.06, 1.29], [9.13, 7.65, 4.99], [12.64, 0.26, 2.69], [7.48, 3.32, 10.05], [11.45, 2.32, 9.81], [0.34, 6.16, 13.07], [11.3, 5.39, 4.03], [6.34, 11.91, 2.94], [1.68, 10.33, 6.27], [6.14, 11.42, 0.66], [9.03, 8.54, 1.32], [5.02, 11.49, 5.96], [6.78, 3.09, 1.12], [3.52, 7.28, 6.37], [1.26, 1.43, 8.79], [3.21, 8.61, 12.15], [8.53, 13.01, 4.95]]}}, "density": {"method": "The volume that VASP's r²SCAN+rVV10 gave after the learned potential's quench.", "known_error": "It was about 4% under the measured density in 32 chalcogenide glasses and films.", "g_per_cm3": 3.81}, "thermal_conductivity": {"method": "Calculated by the harmonic theory of Allen and Feldman, in r²SCAN+rVV10 without spin, by our plane-wave PAW DFT code. That relaxed the cell's atoms again at its volume, to 0.003 eV/Å, and found its force constants by perturbation theory, at 300 eV and Γ. They were interpolated to 4×4×4 wavevectors. The long-ranged forces of the Born charges are left out in this cell, and the levels there are smeared by 0.05 eV. A mode's diffusivity sums its couplings to the others by the heat flux, and we gave that sum's delta function a Gaussian's standard deviation of 0.66 meV, which is four spacings of the lower half of the modes. The modes have Bose–Einstein statistics, and the structure is frozen at every temperature. Anharmonicity, the long free paths of sound waves, any electrons' heat and a film's interfaces are left out.", "known_error": "It usually reads low, and it failed its check on changes. For about 35 chalcogenide glasses and films at room temperature, it gave a median of about 0.75 of the measured value, and 0.6 to 1.15 for eight in ten. Most bulk selenides read about 0.7, as did Ge₂Sb₂Te₅, the best-measured film, while one laboratory's films and two Te-rich glasses mostly read high. It followed the changes among bulk Ge–Ga–Se glasses, but among like tellurides it did worse than assuming none. Other temperatures are unchecked, and many such glasses soften or crystallise below 600 K.", "at_300_k_w_per_m_k": 0.305, "along_x_y_and_z_at_300_k_w_per_m_k": [0.296, 0.287, 0.331], "by_temperature_w_per_m_k": {"100 K": 0.248, "150 K": 0.279, "200 K": 0.293, "250 K": 0.301, "300 K": 0.305, "400 K": 0.309, "500 K": 0.312, "600 K": 0.313}, "notes_on_the_results": {"cautions": ["Its response to a field was very uneven, or off by over 10% by the program's estimate, so it was run again without the field."]}}, "run_times": ["r²SCAN+rVV10 relaxation, perturbation theory with a field and Allen–Feldman sums in our DFT code (100 atoms): 495 s on 16 vCPUs (AMD EPYC).", "r²SCAN+rVV10 relaxation, perturbation theory and Allen–Feldman sums in our DFT code (100 atoms): 540 s on 16 vCPUs (AMD EPYC)."]}